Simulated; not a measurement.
{"formula": "LiTaO3", "space_group": "R3c", "property": "relaxed structure and ground state", "method": {"name": "MS2", "program": "VASP 6.6.1", "in_general": "The crystal is relaxed with density functional theory in VASP, a plane-wave PAW code, using MS2, a meta-GGA functional, with spin. DFT starts from a learned potential's guess (PET-MAD or PET-OMat) where that lies near the starting structure, and from the starting structure too where the guess goes far. A few collinear magnetic orders are tried wherever a moment survives, and the relaxation keeps the starting symmetry unless such an order lowers it. All this is at 0 K, for perfectly ordered crystals, without zero-point energy, spin–orbit coupling, a Hubbard U or long-range dispersion forces. VASP gives the energies, forces and stresses, and our own optimiser moves the atoms and the cell, with the stress corrected for the finite cutoff. In our tests, runs on one structure settled in states up to 0.17 eV per atom apart, and volumes were up to 8% too small."}, "values": {"volume_Å3_per_atom": 10.44, "density_g_per_cm3": 7.5, "formation_energy_eV_per_atom": -2.747, "band_gap_eV": 4.11, "least_direct_gap_eV": 4.13, "magnetic_order": "none"}, "structure": {"cell": {"a": 5.124, "c": 13.776}, "sites": [["Li", "6a", 0, 0, 0], ["Ta", "6a", 0, 0, 0.2163], ["O", "18b", 0.0461, 0.3441, 0.2855]], "relaxed_in": "MS2", "starting_structure": "a measured one from the Crystallography Open Database", "before_relaxation": {"space_group": "R3c", "cell": {"a": 5.154, "c": 13.783}, "sites": [["Li", "6a", 0, 0, 0], ["Ta", "6a", 0, 0, 0.2201], ["O", "18b", 0.0495, 0.3434, 0.289]]}}, "measured": ["Measured at 293 K: a = 5.154 Å and c = 13.783 Å (Hsu et al., Acta Crystallographica B, 1997; COD 2101846). The relaxed volume is 1.2% smaller. In the measured cell, the relaxed fractional coordinates put every atom within 0.04 Å of its measured place."], "notes_on_the_results": {"notes": ["Relaxed LiTaO₃: space group R3c, 10 atoms in the primitive cell, 10.44 Å³ per atom, 7.50 g/cm³", "Neighbours: Li has 6 O (3 at 2.03 and 3 at 2.27 Å) [LiO₆ octahedron, uneven bonds, angles 74 to 110°]. Ta has 6 O (3 at 1.91 and 3 at 2.07 Å) [TaO₆ octahedron, angles 82 to 97°]. O has 2 Ta at 1.91 and 2.07 Å and 2 Li at 2.03 and 2.27 Å. The shortest Li–Ta distance is 2.98 Å, Li–Li 3.74 Å and Ta–Ta 3.74 Å.", "Formation energy: −2.747 eV per atom, from bcc Li (space group Im-3m), bcc Ta (space group Im-3m) and O₂ molecules.", "Magnetism: no moments survive from a start with parallel spins.", "Band gap (MS2): 4.11 eV, indirect, from a point near k = (0.01, 0.03, 0.48) to Γ. At their nearest, the two edges' k-points lie 0.22 Å⁻¹ apart. The least direct gap is 4.13 eV, at Γ. Here k is in the reciprocal axes of the conventional cell."]}, "run_times": {"this_calculation": ["VASP, MS2 single point, 2 runs (10 atoms): 2.0 min (6×6×6 k-mesh) and 3.0 min (4×4×4 k-mesh, spin-polarised, light settings) on 4 vCPUs (AMD EPYC).", "The learned potential PET-OMat, finite-difference Hessian to precondition DFT's relaxation (10 atoms): 15 s on 4 vCPUs (Intel Xeon).", "VASP, MS2 relaxation (10 atoms, 4×4×4 k-mesh, 3 steps): 3.8 min on 4 vCPUs (AMD EPYC).", "VASP, MS2 single point with band energies, 2 runs (10 atoms, 108 k-points): 6.9 min (bands at 15 k-points) and 11 min (bands at 91 k-points) on 4 vCPUs (AMD EPYC).", "Together these used 1.8 vCPU-hours."]}}